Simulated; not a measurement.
{"formula": "Fe2Co5Ge", "space_group": "Pbam", "property": "orbital make-up of the electronic states", "method": {"name": "r²SCAN, with Löwdin's projections of the states", "program": "our DFT code", "known_error": "In our tests on 61 crystals, our DFT code and VASP agreed within 0.05 eV on a centre and 1 point on a share nine times in ten, but another choice of orbitals often changes a share by 10 to 60% of itself, and typically moves a centre by 0.1 eV, or by 0.3 for an early metal's d and 0.7 for a metal's p."}, "notes": ["Our DFT code projects the states on free atoms' orbitals, made orthogonal by Löwdin's method, and our own script averages over energy, so counts and shares are approximate.", "A shell's centre is the mean energy of the middle 80% of its filled states, over all its element's atoms, and its marks are the means around their 10% and 90% points. Its count includes its share of the bonds, so a formally empty shell has one too.", "Energies are from the Fermi level, and states are counted down to −12 eV, or −17 for Ge 4s and Ge 4p. A shell may have gaps between its marks, so its centre is a mean and needn't be a level. Weight in a distant band can pull a mark far out, and the centre too.", "Densities of states are of both spins, and are converged to about 5%, except beside narrow peaks and in dips. Those at the Fermi level are averaged over about 0.1 eV, so beside a steep edge they take in its tail.", "The rest of the states lies in shells that aren't named, such as most elements' outer s, or in no orbital, as between the atoms. Most metals' empty p shells aren't projected on, so their neighbours' counts and shares take in part of that weight.", "The remaining notes are on the crystal's structure and ground state.", "r²SCAN puts the magnetic metals Cr, Fe and Co too low in energy beside many of their compounds, so one that has been made can seem unstable, most of all where that element is among its competing phases.", "r²SCAN can give a metal moments that are too large, or that the real one lacks, and can choose the wrong order."], "structure": {"cell": {"a": 4.864, "b": 9.558, "c": 3.916}, "sites": [["Fe", "4g", 0.1686, 0.128, 0], ["Co", "2b", 0, 0, 0.5], ["Co", "4g", 0.1781, 0.3814, 0], ["Co", "4h", 0.1338, 0.7494, 0.5], ["Ge", "2d", 0, 0.5, 0.5]], "relaxed_in": "r²SCAN", "starting_structure": "a calculated one from the Alexandria database"}, "values": {"filled_shells": {"Fe 3d": {"electrons_per_atom": 6.7, "centre_eV": -3.25, "lower_mark_eV": -5.2, "upper_mark_eV": -1.3}, "Co 3d": {"electrons_per_atom": 7.8, "centre_eV": -2.53, "lower_mark_eV": -4.6, "upper_mark_eV": -0.8}, "Ge 4s": {"electrons_per_atom": 1.5, "centre_eV": -10.1, "lower_mark_eV": -11.5, "upper_mark_eV": -4.1}, "Ge 4p": {"electrons_per_atom": 3.3, "centre_eV": -4.88, "lower_mark_eV": -7.2, "upper_mark_eV": -1.5}}, "states_at_the_fermi_level_per_eV_per_atom": 0.57, "mean_states_per_eV_per_atom_in_ranges_from_the_fermi_level": {"−1.5 to 0 eV": 0.94, "−0.3 to 0 eV": 0.7, "0 to 0.3 eV": 0.52, "0 to 1.5 eV": 0.78}, "shares_at_the_fermi_level_percent": {"Co 3d": 71, "Fe 3d": 12, "Ge 4p": 5, "Ge 4s": 1, "the rest": 11}, "states_at_the_fermi_level_per_eV_per_atom_of_its_element": {"Fe 3d": 0.28, "Co 3d": 0.64, "Ge 4s": 0.05, "Ge 4p": 0.21}}, "ground_state": {"method": "r²SCAN", "program": "our DFT code", "energy_above_hull_meV_per_atom": 97, "magnetic_order": "ferromagnetic"}, "notes_on_the_results": {"notes": ["Within 1.5 eV of the Fermi level the density of states, per eV and atom and averaged over about 0.1 eV, is highest (1.58) at the lower end of that range. Within 1.5 eV of the Fermi level it is lowest (0.46) at +0.60 eV."]}, "run_times": {"this_property": ["Our DFT code, r²SCAN single point with density of states (16 atoms, 252 k-points, 1,666-point k-mesh for the density of states, spin-polarised): 2.2 min on 16 vCPUs (AMD EPYC)."]}}